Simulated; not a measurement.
{"fragment": "Ti(CH3)Cp2", "formula": "TiC11H13", "abbreviations": {"Cp": "cyclopentadienyl, C5H5"}, "face": "TiSi(210)", "about": "Part of a network of reactions for the thermal atomic layer deposition of TiSi on itself. The slab was cut from the crystal at rev-vdW-DF2's lattice (a = 6.520, b = 3.632, c = 4.994 Å), and is 8.2 Å thick, with its lowest 56% of atoms held and Si outermost. In rev-vdW-DF2 it had the lowest surface energy of 38 endings of 9 low-index faces that aren't polar, each in its smallest cell, at chemical potentials midway between those of the film's equilibria with its two neighbouring solids. In rev-vdW-DF2's tests of this slab with Cl, CO and an adatom, a finer k-mesh than the energies' moved an energy of adsorption by up to 0.005 eV (0.3%), a wider cell (where the site was the same) by 0.006 eV (0.4%), and more held layers by 0.03 eV (1.6%), where the percentages are of those energies' mean size.", "method": "Plane-wave PAW DFT. rev-vdW-DF2 made the structures and vibrations, from starts that learned potentials proposed, and r²SCAN+rVV10, optB88-vdW and RPBE are single points on those structures. optB88-vdW is close kin to rev-vdW-DF2, so their agreement shows little, and RPBE has no dispersion, so it binds large fragments too weakly. A star marks what is adsorbed. Each fragment is alone in its cell on a clean face, where a film that grows is crowded and rough. Energies are electronic, with no zero-point energy unless they say so. The slab is Ti64Si64, with its lowest 72 atoms held, in a cell of 1.95 nm² by 27.5 Å, with a dipole correction. Its k-mesh is 2×2 shifted for structures and 2×2 shifted for energies, which are extrapolated from a Gaussian smearing of 0.2 eV. Each energy had a search for lower electronic states. rev-vdW-DF2's also tested for a magnet, and the other methods have spin only where it found one. Free molecules and solids were relaxed in rev-vdW-DF2 too, in cells and meshes of their own, and each method has one cutoff for them and the slab. Atoms count as bonded within 1.22 times the sum of their covalent radii plus 0.1 Å, and hollows of different stacking aren't told apart. Wavenumbers are with the slab held still, so by the reduced mass the stretch of a bond to one of its atoms is too low, by up to about half where that atom is much the lighter.", "search": "The learned potential PET-MAD relaxed 112 starts, which were made by docking it at random sites. It then tried 96 changes to the lowest. Another learned potential relaxed 144 more starts. DFT relaxed 4 of the proposed structures.", "known_errors": ["Against 9 binding energies of H, O and small molecules on Ru, Rh and Ir, derived from measurements, the mean absolute error was 0.33 eV (29% of the mean size) in rev-vdW-DF2, 0.49 (43%) in r²SCAN+rVV10, 0.33 (29%) in optB88-vdW and 0.29 (25%) in RPBE. In rev-vdW-DF2, all of them were too strong. RPBE's error is mostly that of NH₃ and two alkanes, which it binds too weakly or not at all. In rev-vdW-DF2, 7 differences between them of over 0.2 eV (0.61 on average) were 25% off, and 100% had the right sign. So rev-vdW-DF2 missed our pass mark (0.2 eV and 25%, with differences under 50% off and 85% right in sign). Trends between faces are barely tested. No measured case had a halogen, a precursor or a large ligand, or was on Mo or a compound.", "In all 26 whole reactions that were checked against tabulated enthalpies (of metal halides, carbonyls and RuO₄), all four methods put the way from the gaseous precursor to the film too far uphill, by a mean 1.6 to 1.9 eV a molecule (47% to 57% of the mean size). Their spread doesn't show this error, and how it's shared among the steps is unknown.", "A random 75 early fragments were searched again, about three times as hard and from another seed. In rev-vdW-DF2 that found a state over 0.1 eV lower (3% of a mean formation energy) in 6 of them, by at most 0.8 eV. The larger ones among them had had about 50 to 65 starts on PET-MAD, where later ones have 112."], "first_starts_that_became_something_else_on_PET-MAD": {"TiCp2* + CH3*": 4, "Ti(cyclo[CCHCHCHCH])(CH3)(Cp)* + H*": 2, "TiH(cyclo[CCHCHCHCH])(CH3)(Cp)*": 1, "Ti(cyclo[CH2CHCHCHCHCH])(Cp)* + H*": 1}, "formation_energy_eV": {"reaction": "Ti(solid) + 11 CH4(g) → Ti(CH3)Cp2* + 15.5 H2(g)", "rev-vdW-DF2": 9.43, "r²SCAN+rVV10": 10.69, "optB88-vdW": 9.26, "RPBE": 12.68, "range": "3.42 eV, 33% of their mean size (1.43 eV without RPBE)", "signs": "agree"}, "in_rev-vdW-DF2": {"bonded": "Ti to 1 Si; C to 1 Ti; H to 1 Ti", "bonds_to_the_slab_Å": {"Ti1–Si(s)": [2.68], "C2–Ti(s)": [2.4], "H3–Ti(s)": [2.07]}, "own_bonds_Å": {"Ti1–C2": 2.2, "Ti1–C6": 2.38, "Ti1–C8": 2.38, "C6–C8": 1.42, "Ti1–C10": 2.4, "C8–C10": 1.41, "Ti1–C12": 2.42, "C10–C12": 1.42, "Ti1–C14": 2.42, "C6–C14": 1.41, "C12–C14": 1.42, "Ti1–C16": 2.4, "Ti1–C18": 2.4, "C16–C18": 1.43, "Ti1–C20": 2.4, "C18–C20": 1.41, "Ti1–C22": 2.38, "C20–C22": 1.42, "Ti1–C24": 2.4, "C16–C24": 1.41, "C22–C24": 1.42}, "bader_charge_e": 0.1, "bader_charges_e": {"Ti1": 1.57, "C2": -0.47, "C6": -0.14, "C8": -0.13, "C10": -0.12, "C12": -0.14, "C14": -0.14, "C16": -0.17, "C18": -0.15, "C20": -0.11, "C22": -0.14, "C24": -0.1}, "work_function_eV": {"clean": 4.58, "with_it": 3.8}, "d_band_centre_of_the_bonded_atoms_when_clean_eV": 0.99, "largest_move_of_a_slab_atom_Å": 0.24, "wavenumbers_cm-1": "45 49 61 81 87 98 110 170 213 237 252 265 285 291 319 342 389 447 489 532 587 589 593 596 643 788 795 802 805 817 818 822 830 832 863 887 898 905 946 953 1000 1005 1020 1033 1051 1057 1060 1073 1130 1132 1224 1248 1359 1366 1370 1372 1420 1422 1423 1426 1435 1475 2652 2751 2936 2965 3088 3094 3103 3132 3137 3144 3148 3154 3158", "poses_and_their_eV_above_it_on_the_structures_mesh": [["Ti to 1 Si; C to 1 Ti; H to 1 Ti", 0.0], ["Ti to 1 Si; C to 1 Ti; H to 1 Ti", 0.02], ["Ti to 1 Si and 3 Ti; C to 1 Ti (×5); H to 1 Ti; C to 1 Si and 1 Ti", 0.09], ["Ti to 2 Si and 3 Ti; C to 1 Ti (×4); H to 1 Ti (×2)", 0.13]], "structure_Å": "Ti1 0.00 0.00 2.67; C2 0.74 2.02 2.22; H3 0.05 2.67 1.61; H4 0.87 2.64 3.12; H5 1.77 2.03 1.78; C6 0.88 -1.88 3.83; H7 0.23 -2.72 4.07; C8 1.11 -0.73 4.64; H9 0.67 -0.54 5.62; C10 2.02 0.11 3.96; H11 2.39 1.07 4.31; C12 2.36 -0.51 2.74; H13 3.03 -0.11 1.98; C14 1.67 -1.75 2.67; H15 1.76 -2.50 1.88; C16 -2.30 0.51 2.22; H17 -2.82 0.75 1.29; C18 -2.26 -0.77 2.84; H19 -2.60 -1.71 2.40; C20 -1.78 -0.59 4.16; H21 -1.65 -1.37 4.90; C22 -1.49 0.79 4.34; H23 -1.10 1.25 5.25; C24 -1.84 1.47 3.15; H25 -1.78 2.54 2.98; Si(s) 0.02 -0.53 0.04; Ti(s) 0.87 2.00 -0.17"}, "run_times": ["a search for a fragment's poses with the learned potential PET-MAD (153 atoms): 1,215 s on 16 vCPUs (AMD EPYC).", "relaxations with a learned potential, and not DFT (153 atoms): 45 s on one shared H100.", "rev-vdW-DF2 relaxation of a slab, 5 runs (128 to 153 atoms): 98 to 1,495 s each on 16 vCPUs (AMD EPYC, Intel Xeon).", "rev-vdW-DF2 single point on a slab, with a search for lower electronic states, 4 runs (128 to 153 atoms): 168 to 838 s each on 16 vCPUs (AMD EPYC, Intel Xeon).", "r²SCAN+rVV10 single point on a slab, with a search for lower electronic states, 2 runs (128 to 153 atoms): 277 to 363 s each on 16 vCPUs (Intel Xeon).", "optB88-vdW single point on a slab, with a search for lower electronic states, 2 runs (128 to 153 atoms): 63 to 154 s each on 16 vCPUs (AMD EPYC, Intel Xeon).", "RPBE single point on a slab, with a search for lower electronic states, 2 runs (128 to 153 atoms): 49 to 125 s each on 16 vCPUs (AMD EPYC, Intel Xeon).", "rev-vdW-DF2 force constants of an adsorbate by finite differences in the DFT code, 5 runs (153 atoms): 1,102 to 3,367 s each on 16 vCPUs (AMD EPYC, Intel Xeon)."]}